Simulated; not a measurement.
{"formula": "MnPt6Sb", "space_group": "P4/mmm", "property": "magnetocrystalline anisotropy and orbital moments", "method": {"name": "r²SCAN with spin–orbit coupling, in the projected form, by second variation, summed by tetrahedra", "program": "dft", "known_error": "On 20 ferromagnetic metals in our tests, given their measured structures and orders, it had the measured easy direction for 16 and the anisotropy constant within a factor of two for 10, but another order can reverse its sign. r²SCAN has no unique form for spins that can tilt. On 60 random magnets with small cells, in the DFT code but with smearing, older PAW data and coarser k-meshes, the spin–orbit part in its multicollinear form, which we trust less, differed from the projected form's by a median of 21%, and had the other sign for 6. In the projected form, second variation came within 10% of self-consistent runs for 56 of the 58 of those that had both."}, "notes": ["With so heavy an element, second variation can be a third off a self-consistent result.", "The anisotropy is for 0 K, and includes the dipolar energy. We haven't tested the orbital moments against measurements.", "An element's sites are numbered as they come in the structure.", "The remaining notes are on the crystal's structure and ground state.", "r²SCAN can give a metal moments that are too large, or that the real one lacks, and can choose the wrong order."], "structure": {"cell": {"a": 3.97, "c": 8.013}, "sites": [["Mn", "1a", 0, 0, 0], ["Pt", "1c", 0.5, 0.5, 0], ["Pt", "1d", 0.5, 0.5, 0.5], ["Pt", "4i", 0, 0.5, 0.2407], ["Sb", "1b", 0, 0, 0.5]], "relaxed_in": "r²SCAN", "starting_structure": "a calculated one from the Alexandria database"}, "values": {"anisotropy_constant_MJ_per_m3": 3.27, "anisotropy_energy_meV_per_magnetic_atom": 2.6, "easy_axis": "c", "direction_is_clear_of_the_k_point_error": true, "orbital_moments_μB": {"spins along c": {"Mn": 0.027, "Pt1": 0.027, "Pt3": 0.02}, "spins along [110]": {"Mn": 0.026, "Pt1": 0.023, "Pt3": 0.015}}}, "ground_state": {"method": "r²SCAN", "program": "dft", "energy_above_hull_meV_per_atom": 35, "magnetic_order": "antiferromagnetic"}, "notes_on_the_results": {"notes": ["In the calculated order, spins are parallel out to 7.94 Å, and opposed in all of the Mn–Mn pairs at 8.01 Å and in none at 8.88 Å. The real crystal's pattern can be another.", "Spin–orbit coupling is added to the collinear state by second variation. In r²SCAN the spin moments within atomic spheres are Mn ±4.20, Pt1 ±0.25, Pt3 ±0.15 μB.", "The easy axis is c. Spins at right angles to it, along [110], cost 2.58 meV per magnetic atom more, so K = 3.27 MJ/m³, to within about 0.18 from the k-points and how they are summed.", "In meV per magnetic atom, the energy along [110] less that along c is made of +2.44 from spin–orbit coupling in second variation with smearing, +0.28 from removing the smearing and −0.13 from the dipolar fields between the atoms (without a sample's shape). Half the change in each element's spin–orbit energy is Mn +0.03, Pt +1.53, Sb +0.23. That splits what two elements cause together equally between them, and would add up to the first part if second order were exact.", "Orbital moments are means over a site's atoms, projected on orthogonalised (Löwdin) atomic orbitals, in second variation, and positive where parallel to the atom's spin.", "The dipolar part is summed over the spin density of the run without spin–orbit coupling. It leaves out each atom's field on itself, taking an atom to be all the points that lie nearest to it.", "In its projected form, r²SCAN sees the spin density only along the direction that is being tested, so a tilt of the spins away from that direction has no exchange field.", "The finest k-mesh has 5,400 points. The directions' energies are summed on it by tetrahedra, which have no smearing but converge more slowly with the k-mesh. The density, the spin and orbital moments and the elements' shares have a Gaussian smearing of 0.1 eV. The PAW data and the cutoff, of 627 eV, are the defaults of the DFT code."]}, "run_times": {"this_property": ["r²SCAN single point (16 atoms, 200 k-points, spin-polarised): 71 s on 8 vCPUs (Intel Xeon).", "NumPy and SciPy, dipolar sum over the spin density: 13 s on 8 vCPUs (Intel Xeon).", "r²SCAN single point with force-theorem magnetic anisotropy, continued from the converged state, 2 runs (16 atoms, 200 k-points, spin-polarised): 9.1 min (1,600-point k-mesh for the non-self-consistent bands) and 19 min (5,400-point k-mesh for the non-self-consistent bands) on 8 vCPUs (Intel Xeon).", "Together these used 4.0 vCPU-hours."]}}